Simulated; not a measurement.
{"formula": "TmAuGe", "space_group": "P6_3mc", "property": "Seebeck coefficient against doping and temperature", "of": {"carriers": "electrons"}, "method": {"name": "Boltzmann equation at a constant relaxation time, on r²SCAN's bands with spin–orbit coupling", "program": "VASP 6.6.1 and BoltzTraP2 26.3.1", "known_error": "In our tests on six undoped semimetals at 300 K, it had the wrong sign in four, and missed the measured coefficients by 9 to 177 μV/K. In later tests with our DFT code on ScAs and WSi₂, whose bands overlap by over 1 eV, it had the right signs, and missed their small coefficients by up to 7 μV/K. Our only test on a doped crystal whose bands overlap by over 0.1 eV in r²SCAN was Cu₃SbSe₄, which is really a semiconductor, and there it missed measured coefficients by up to 340 μV/K."}, "notes": ["The bands are VASP's, with its own PAW files, since our DFT code can't give spin–orbit coupling with the PAW files that we made to hold 4f in the core. So their gap without the coupling can differ from the ground state's.", "BoltzTraP2 interpolated the bands from 703 k-points that symmetry leaves distinct, and misses further points near the edges by about 2 meV.", "Each mass is that of one parabolic band with as many electrons and the same conductivity or Seebeck coefficient. Those are of the electrons alone, and count the undoped crystal's own among them.", "The values without an axis are for grains of all orientations side by side.", "While one sign of carrier conducts, the coefficient depends on how the relaxation time changes with energy, and not on its length. The second set of values has scattering in proportion to the density of states, which in doped crystals missed measurements by more, nearly always falling short, and sometimes had the wrong sign. Among undoped semimetals it had the measured sign in CoSi, NbP, NbAs, TaAs and ScAs, but on r²SCAN's bands not in Fe₂VAl.", "Doping only moves the Fermi level in the static crystal's bands, which is crude at 10²¹ per cm³. Phonon drag and polarons are left out, and whether the crystal can be so doped or so heated isn't calculated.", "The remaining notes are on the crystal's structure and ground state.", "Tm is calculated as trivalent, with its 4f electrons held in the core, so their moment and levels are left out. Its PAW file is pslibrary's, regenerated with an added f projector that was set by agreement with VASP.", "The ground state's values with spin–orbit coupling are our DFT code's without it, plus the changes that VASP finds in r²SCAN, since our DFT code can't add it with our PAW files that hold 4f electrons in the core."], "caution": "Some of these results are doubtful; see the notes after them.", "structure": {"cell": {"a": 4.401, "c": 7.199}, "sites": [["Tm", "2a", 0, 0, 0], ["Au", "2b", "1/3", "2/3", 0.2031], ["Ge", "2b", "1/3", "2/3", 0.7941]], "relaxed_in": "r²SCAN", "starting_structure": "a calculated one from the Materials Project"}, "values": {"net_doping_per_cm3": [1e+18, 1e+19, 1e+20, 1e+21], "seebeck_coefficient_microvolt_per_K": {"300 K": [-39, -41, -53, -67], "600 K": [-39, -40, -54, -93], "900 K": [-30, -32, -44, -96]}, "seebeck_coefficient_with_scattering_by_density_of_states_microvolt_per_K": {"300 K": [104, 106, 121, 56], "600 K": [57, 59, 71, 113], "900 K": [40, 41, 48, 93]}, "seebeck_coefficient_by_axis_microvolt_per_K": {"a": {"300 K": [-37, -38, -50, -62], "600 K": [-33, -35, -48, -82], "900 K": [-24, -25, -36, -82]}, "c": {"300 K": [-51, -53, -66, -85], "600 K": [-65, -67, -86, -130], "900 K": [-57, -59, -78, -143]}}, "conductivity_over_relaxation_time_1e18_per_ohm_m_s": {"300 K": [27, 27, 30, 57], "600 K": [31, 32, 33, 55], "900 K": [37, 37, 38, 54]}, "conductivity_over_relaxation_time_by_axis_1e18_per_ohm_m_s": {"a": {"300 K": [34, 34, 37, 69], "600 K": [39, 39, 41, 65], "900 K": [45, 45, 46, 63]}, "c": {"300 K": [13, 14, 15, 32], "600 K": [16, 16, 18, 35], "900 K": [21, 21, 22, 37]}}, "undoped_seebeck_coefficient_microvolt_per_K": {"300 K": -39, "600 K": -39, "900 K": -30}, "undoped_seebeck_coefficient_with_scattering_by_density_of_states_microvolt_per_K": {"300 K": 104, "600 K": 57, "900 K": 40}, "undoped_seebeck_coefficient_by_axis_microvolt_per_K": {"a": {"300 K": -37, "600 K": -33, "900 K": -24}, "c": {"300 K": -51, "600 K": -65, "900 K": -57}}, "undoped_conductivity_over_relaxation_time_1e18_per_ohm_m_s": {"300 K": 27, "600 K": 31, "900 K": 37}, "undoped_conductivity_over_relaxation_time_by_axis_1e18_per_ohm_m_s": {"a": {"300 K": 34, "600 K": 39, "900 K": 45}, "c": {"300 K": 13, "600 K": 16, "900 K": 21}}, "undoped_carriers_of_each_sign_per_cm3": {"300 K": 1.5e+20, "600 K": 2.1e+20, "900 K": 2.8e+20}, "fermi_level_above_the_conduction_band_bottom_eV": {"300 K": [0.02, 0.02, 0.03, 0.1], "600 K": [-0.03, -0.03, -0.01, 0.08], "900 K": [-0.08, -0.08, -0.06, 0.04]}, "conductivity_mass_in_electron_masses": {"300 K": [0.66, 0.66, 0.67, 0.74], "600 K": [0.77, 0.77, 0.77, 0.83], "900 K": [0.87, 0.87, 0.88, 0.93]}, "seebeck_mass_in_electron_masses": {"300 K": [3.5, 3.5, 3.6, 3.9], "600 K": [3.6, 3.6, 3.6, 3.5], "900 K": [3.3, 3.3, 3.3, 3.1]}, "highest_power_factor_over_relaxation_time_1e10_W_per_m_K2_s": {"300 K": 25, "600 K": 47, "900 K": 50}, "doping_at_that_power_factor_per_cm3": {"300 K": 1e+21, "600 K": 1e+21, "900 K": 1e+21}, "seebeck_coefficient_at_that_power_factor_microvolt_per_K": {"300 K": -67, "600 K": -93, "900 K": -96}, "overlap_of_these_bands_eV": 0.44}, "ground_state": {"method": "r²SCAN", "program": "our DFT code", "energy_above_hull_meV_per_atom": 0, "magnetic_order_without_4f_moments": "none"}, "notes_on_the_results": {"notes": ["The undoped crystal's own electrons and holes change the coefficient by 10 μV/K or more up to 10²¹ per cm³ at 300 K, up to 10²¹ at 600 K and up to 10²¹ at 900 K, and the second set's often at heavier doping and lower temperature too. Those values hang on the overlap, and on giving electrons and holes the same relaxation time. r²SCAN can close a real gap.", "The bands have an overlap of 0.44 eV, against an overlap of 0.46 eV without spin–orbit coupling. A narrow gap or an overlap can change much with the method, and these results with it. The 4f electrons of Tm are held in the core. That leaves out their moments, which would scatter the carriers, and their levels, which may lie in the gap and trap them.", "Within 0.3 eV of their bottom, the conduction bands have minima at M (3 valleys) and at a point near k = (0, 0, 0.28) (2 valleys, 0.01 eV higher). Here k is in the reciprocal axes of the conventional cell. Valleys with a barrier of under 15 meV between them count as one.", "If the real crystal has a gap, even HSE06 may leave it too narrow or closed, since the structure was relaxed without one, which can move the bonds that set it.", "The undoped values hang on the overlap, and the coefficient above all on the assumption that electrons and holes have the same relaxation time. At 300, 600 and 900 K the two sets disagree even in its sign, so the bands alone don't settle it.", "The highest power factor is sought among the dopings of 10¹⁷ to 10²¹ per cm³ that give the coefficient the carriers' own sign, and leave the Fermi level within 0.5 eV of the overlap. At 300, 600 and 900 K it is still rising at one of those limits. At 300, 600 and 900 K its coefficient is under 100 μV/K in size, so the carriers' own conduction of heat would leave a poor thermoelectric.", "The remaining notes are on the crystal's structure and ground state.", "Learned potentials relaxed some other structures of this formula and put them higher, and DFT didn't calculate them, so one may still be lower."]}, "run_times": {"this_property": ["VASP, r²SCAN single point, 2 runs (6 atoms): 38 s (48 k-points, light settings) and 2.2 min (486 k-points) on 4 vCPUs (AMD EPYC).", "VASP, r²SCAN single point with band energies (6 atoms, 486 k-points, bands at 413 k-points): 5.8 min on 16 vCPUs (AMD EPYC).", "VASP, r²SCAN+SOC single point with band energies, 4 runs (6 atoms, 600 k-points): from 18 min (bands at 48 k-points) to 52 min (bands at 206 k-points) on 16 vCPUs (AMD EPYC), summing to 2.5 h.", "BoltzTraP2, band interpolation and Boltzmann transport (6 atoms, 20 bands, 703 irreducible k-points): 59 s on 4 vCPUs (Intel Xeon).", "BoltzTraP2, band interpolation and search for valleys (6 atoms, 20 bands, 703 irreducible k-points): 45 s on 4 vCPUs (Intel Xeon).", "Together these used 42 vCPU-hours."]}}